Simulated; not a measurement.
{"formula": "Y2PoS2", "space_group": "P-3m1", "property": "refractive index and optical absorption", "method": {"name": "r²SCAN with spin–orbit coupling, by independent particles, with the shift that would give HSE06's gap without the coupling, and without excitons, local fields or phonons", "program": "dft", "known_error": "In our tests it missed 15 measured gaps of compounds of Tl, Pb or Bi by 0.4 eV on average, mostly too low, and eight refractive indices were 4% too high."}, "notes": ["Each transition is smeared by 0.1 eV, which limits how well an onset is placed.", "The remaining notes are on the crystal's structure and ground state.", "Nearly all the compounds of Po from which the hull is built are copies of like elements' compounds, so a missing competing phase is likelier than usual.", "Without spin–orbit coupling, the gap in r²SCAN+rVV10 of a compound of Pb, Bi or Po can be far wider than the real one, as it is in PbTe and Bi₂Te₃.", "With spin–orbit coupling a gap in r²SCAN+rVV10 is usually too narrow, so it needn't be nearer the real one than the gap without."], "structure": {"cell": {"a": 4.496, "c": 7.737}, "sites": [["Y", "2d", "1/3", "2/3", 0.2745], ["Po", "1a", 0, 0, 0], ["S", "2d", "1/3", "2/3", 0.634]], "relaxed_in": "r²SCAN+rVV10", "starting_structure": "a guess, made by putting other elements into another crystal's structure, with its cell estimated from like compounds, by learned potentials and a fit to DFT's volumes"}, "values": {"refractive_index_at_long_wavelengths": 2.76, "electronic_permittivity": 7.62, "refractive_index_at_589_nm": 3.17, "refractive_index_at_589_nm_by_polarisation": {"across c": 3.22, "along c": 3.08}, "birefringence_at_long_wavelengths": 0.017, "birefringence_at_589_nm": 0.144, "abbe_number": null, "onset_of_direct_absorption_at_1_per_μm_eV": 2.21, "onset_above_band_gap_eV": 0.66, "onset_of_direct_absorption_at_10_per_μm_eV": 2.62, "direct_absorption_at_589_nm_per_μm": 0, "efficiency_of_an_ideal_solar_cell_0.5_μm_thick_by_direct_absorption_percent": 11.7}, "ground_state": {"method": "r²SCAN+rVV10", "program": "dft", "energy_above_hull_meV_per_atom": 15, "magnetic_order": "none"}, "notes_on_the_results": {"notes": ["Every transition is moved up by 0.45 eV, which without the coupling would make the least direct gap 2.77 eV, as in HSE06. The coupling narrows r²SCAN's least direct gap by 0.59 eV, to 1.73 eV, which the shift makes 2.18 eV. It narrows r²SCAN's band gap by 0.60 eV, and the same change turns the 2.15 eV in HSE06 into 1.55 eV.", "Some polarisation reaches 1 per μm at 2.19 eV, and at 2.43 eV all of them do, a spread of 0.24 eV. By axis, it is first reached at 2.19 eV across c and 2.43 eV along c.", "Up to 9 eV, the mean ε₂, smoothed by 0.1 eV, has peaks of 8.1 at 3.4 eV and 12 at 4.7 eV.", "The mean index rises by 0.3839 from 656 to 486 nm, for an Abbe number of 5.7, which doesn't count, since the crystal absorbs at or near those wavelengths.", "Sunlight (AM1.5G) offers 27.2 mA/cm² above the band gap of 1.55 eV, of which a film 500 nm thick on a mirror, with no reflection at its front, absorbs 10.4 by direct transitions. With only the radiative loss of a perfect absorber with that gap, a film's efficiency would be 11.7%. With so indirect a gap a real film also absorbs with a phonon's help, as silicon does, and could be far more efficient.", "Without the coupling, by the same functional and shift, absorption would reach 1 per μm at 2.77 eV, which is 0.62 eV above its band gap of 2.15 eV; the spread between polarisations would be 0.12 eV; the index at 589 nm would be 2.98; a film's efficiency would be 5.4%.", "HSE06's own gap with the coupling is 1.43 eV, where this spectrum takes 1.55."]}, "run_times": {"this_property": ["r²SCAN single point, 2 runs (5 atoms): 4 s (75 k-points) and 8 s (375 k-points) on 4 vCPUs (Intel Xeon).", "r²SCAN single point with band energies, 4 runs (5 atoms, 75 k-points): from 3 s (bands at 11 k-points) to 9 s (bands at 69 k-points) on 4 vCPUs (Intel Xeon), summing to 18 s.", "HSE06 single point with band energies (5 atoms, 75 k-points, bands at 3 k-points): 12 s on 16 vCPUs (Intel Xeon).", "r²SCAN+SOC single point with band energies (5 atoms, 75 k-points, with a search for the band edges over many further k-points): 21 s on 16 vCPUs (Intel Xeon).", "r²SCAN+SOC single point with independent-particle optics (5 atoms, 144 k-points, 18,000-point k-mesh for the optics, 70 empty bands): 14 min on 32 vCPUs (Intel Xeon).", "r²SCAN single point with independent-particle optics (5 atoms, 144 k-points, 18,000-point k-mesh for the optics, 35 empty bands): 1.7 min on 16 vCPUs (Intel Xeon).", "r²SCAN single point with independent-particle optics (5 atoms, 196 k-points, 35 empty bands, k·p interpolation between the k-points): 5.6 min on 4 vCPUs (Intel Xeon).", "Together these used 8.4 vCPU-hours."]}}